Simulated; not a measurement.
{"material": "amorphous SiO₂/largely crystalline HfO₂ with an oxide layer of 75% Nb and 25% Sc", "family": "dipole layers between amorphous silica and largely crystalline hafnia", "design": {"dopant": "Sc", "codopant": "Nb", "share": 75}, "added_cations_1e14_per_cm2": {"Nb": 5.44, "Sc": 1.81}, "method": "Learned potentials made this structure. NEP89 quenched the two films, and PET-MAD relaxed them, and then, with every mass set to 25 u, melted the middle of the stack at 5000 K, held it at 3200 K for 4.5 ps, cooled it to 1400 K in 9 ps and then to 100 K, and relaxed it. r²SCAN at 500 eV (PAW, Γ point, dipole correction) then relaxed it for up to 12 steps, towards 0.12 eV/Å. Atoms tagged 0 stayed where the potentials put them, and those tagged 2 moved as one body. The undoped stacks' and crystalline oxides' values were calculated beforehand in the DFT code, with the same PAW files. A threshold shift is the vacuum step of a blank, which is the same stack with a layer of HfO₂, less this stack's.", "check_against_measurements": "This method missed its check: for six elements, differences between mean shifts were 0.32 V off, where 0.25 was allowed and predicting no change gives 0.44. That supports a large change's direction, and not its size. The other quantities are unchecked. No measured shift was compared for Nb. Measured with Sc alone, in other stacks: −0.05 V for a whole film of its oxide, with fixed charge taken out (Adachi et al., ECS Transactions 11(4), 157, 2007).", "limits": "There is no silicon channel, gate metal or fixed charge, and the layer was put at the interface by hand. The potentials have no explicit long-range electrostatics. PET-MAD's energies favour large dipoles more than r²SCAN's do, so it probably exaggerates differences between layers. The slab's free faces can set its gap. The melt's height is fixed by an assumed volume for each oxide, which the added thickness mostly repeats.", "note": "This is one small glass. Its step scatters from glass to glass by 0.6 to 1.2 V, depending on the layer, so only the mean of many is a prediction. A state's shares are as the DFT code divides it among the atoms, and another division would give other shares.", "zero_of_the_shifts": "The blank only adds HfO₂ to HfO₂, which should shift nothing, yet its vacuum step lies 0.26 ± 0.05 V from that of the stack with no layer, for an unknown cause. So the zero of these shifts is unsure by about that much, and those from the blank were mostly more negative than the measured ones. This layer's mean shift is negative from the blank and positive from the stack with no layer, so the calculation doesn't show which way it moves a threshold.", "threshold_shift_of_all_cells_V": {"mean": -0.205, "standard_error": 0.066, "cells": 126, "mean_from_the_stack_with_no_layer": 0.056}, "r2SCAN": {"vacuum_step_hafnia_less_silica_eV": -1.329, "slab_gap_eV": 3.248, "highest_filled_state_shares": {"O": 0.96, "Si": 0.0, "Hf": 0.04, "Nb": 0.0, "Sc": 0.0}, "lowest_empty_state_shares": {"O": 0.32, "Si": 0.01, "Hf": 0.03, "Nb": 0.62, "Sc": 0.02}, "threshold_shift_V": -0.01, "largest_force_left_eV_per_angstrom": 0.113, "dopants": {"Nb": {"effective_coordination_number": 4.68, "oxygen_bond_angstrom": 1.923, "share_of_its_oxygens_on_Si": 0.21, "share_of_its_oxygens_on_Hf": 0.5}, "Sc": {"effective_coordination_number": 5.29, "oxygen_bond_angstrom": 2.094, "share_of_its_oxygens_on_Si": 0.09, "share_of_its_oxygens_on_Hf": 0.73}}, "Si_O_Si_bridges": 45, "oxygens_on_one_Si": 6, "O_O_bonds": 0}, "structure_from_the_learned_potentials": {"cell_angstrom": [10.5, 10.5, 30.0], "elements": "O Si O O O O Si O O O Si O O O Si O O Si O Si O Si O O O Si O Si Si O Si Si O O O O Si O O O O O Si O O O O O Si Si Si Si O O O O O O O O Si O O Si Si Si O O Si O Si O Hf O O O Hf Hf Hf O O O Hf Hf O O O Hf Hf O O Hf O O O O Hf O O Hf Hf Hf O O O O O O Hf O Hf O O O O O Hf O Hf Hf O Hf O Hf O O O O O O Hf O Hf O O O O O Hf Hf O O O O O O O O O O O O Nb Nb O Nb O O Sc Nb O O O O O Sc Nb O Nb O", "tags": "10101111011001011011101010001011110111000010000100101010010000010110110022222221112212211212111112211222112221112121212121212121221122121211121111111111111111111111111111", "positions_angstrom": [[5.529, 5.13, 12.923], [9.276, 6.598, 9.113], [1.656, 10.424, 10.92], [2.996, 5.014, 5.396], [3.123, 4.578, 11.946], [1.4, 8.864, 13.706], [6.694, 5.554, 14.007], [0.839, 5.257, 13.66], [1.563, 6.036, 7.127], [8.656, 6.513, 10.646], [0.3, 0.689, 11.388], [9.256, 2.443, 7.68], [2.486, 1.594, 9.12], [9.45, 0.566, 10.456], [8.118, 1.306, 7.569], [9.298, 2.099, 17.457], [2.236, 6.897, 12.32], [5.619, 5.34, 8.667], [4.227, 0.782, 11.239], [3.019, 0.438, 10.176], [8.056, 5.872, 13.138], [3.418, 9.474, 7.65], [0.598, 4.85, 11.195], [8.483, 7.932, 8.594], [5.188, 3.132, 11.267], [4.455, 5.193, 6.098], [5.246, 6.572, 5.736], [1.819, 4.564, 6.463], [5.457, 1.672, 11.844], [4.248, 5.209, 7.756], [1.716, 5.361, 12.272], [0.092, 3.457, 10.523], [4.249, 0.389, 18.721], [8.955, 3.078, 10.482], [0.328, 7.123, 9.059], [6.84, 7.996, 12.278], [10.295, 9.18, 13.555], [3.979, 5.834, 17.335], [0.644, 3.569, 8.967], [4.739, 2.2, 7.813], [10.146, 8.079, 6.685], [4.772, 8.794, 7.074], [8.273, 7.14, 12.123], [6.522, 4.073, 8.148], [7.016, 1.912, 6.535], [3.622, 9.763, 9.252], [6.17, 6.789, 8.194], [7.014, 1.317, 11.481], [5.922, 2.996, 7.056], [5.887, 7.631, 6.821], [8.172, 1.599, 10.368], [8.675, 8.676, 7.169], [4.292, 4.039, 19.06], [8.685, 10.321, 7.218], [0.728, 2.262, 11.412], [0.257, 4.085, 6.36], [2.465, 3.141, 6.984], [9.527, 8.065, 12.627], [2.119, 8.528, 7.503], [7.323, 1.287, 8.984], [10.026, 3.853, 7.813], [3.101, 0.407, 6.917], [5.366, 3.873, 5.796], [5.827, 8.257, 13.578], [0.922, 7.451, 7.566], [4.73, 4.627, 11.61], [4.195, 8.334, 13.309], [9.201, 5.213, 8.214], [2.648, 7.828, 13.594], [5.195, 5.411, 10.242], [3.167, 1.871, 7.665], [7.318, 8.254, 6.331], [9.723, 2.314, 23.075], [8.368, 9.318, 24.535], [3.117, 5.814, 24.545], [8.368, 5.813, 24.537], [9.736, 5.813, 23.068], [7.066, 4.061, 24.174], [9.735, 9.315, 23.066], [9.49, 5.851, 20.923], [2.206, 9.365, 16.525], [7.029, 9.191, 20.327], [1.821, 7.563, 24.175], [7.073, 7.564, 24.166], [2.087, 7.922, 18.67], [8.309, 0.578, 22.585], [5.918, 2.316, 24.603], [0.077, 2.314, 19.223], [8.232, 7.505, 20.409], [3.059, 4.056, 22.594], [7.261, 9.371, 16.791], [1.813, 0.566, 24.182], [9.618, 4.152, 15.804], [4.204, 9.4, 21.009], [6.869, 4.085, 18.396], [9.732, 7.545, 18.846], [5.947, 9.22, 18.465], [0.665, 2.314, 24.604], [5.588, 4.061, 22.79], [5.454, 2.177, 18.83], [2.849, 3.988, 20.54], [4.483, 5.814, 23.072], [0.34, 4.061, 22.792], [5.928, 5.819, 24.595], [9.65, 0.501, 19.469], [6.774, 0.588, 18.791], [3.072, 7.566, 22.591], [5.587, 0.568, 22.79], [4.471, 2.315, 23.082], [1.66, 2.274, 20.635], [2.978, 0.535, 20.436], [4.295, 5.762, 20.906], [5.929, 9.312, 24.596], [1.247, 5.909, 17.206], [5.598, 7.566, 22.778], [4.638, 8.494, 16.928], [7.066, 0.567, 24.174], [6.028, 2.142, 16.794], [4.483, 9.316, 23.074], [0.333, 9.335, 19.326], [3.109, 2.317, 24.563], [3.122, 7.665, 20.492], [8.31, 4.055, 22.586], [8.119, 4.089, 20.41], [0.676, 5.818, 24.599], [1.747, 9.352, 20.722], [3.117, 9.317, 24.546], [4.224, 2.216, 20.826], [0.339, 0.568, 22.791], [3.058, 0.578, 22.596], [5.48, 5.725, 19.131], [4.782, 7.615, 19.27], [1.815, 4.061, 24.181], [8.36, 2.316, 24.554], [6.957, 5.81, 20.498], [0.35, 7.565, 22.782], [3.398, 2.508, 17.308], [8.323, 7.566, 22.581], [7.938, 0.588, 20.476], [7.776, 3.268, 16.602], [9.548, 9.067, 20.943], [0.675, 9.311, 24.598], [6.241, 9.688, 14.252], [6.884, 2.415, 20.421], [1.152, 1.263, 15.972], [9.945, 9.555, 17.388], [7.868, 1.549, 15.267], [5.439, 1.706, 13.495], [1.992, 4.128, 15.642], [6.958, 4.518, 15.2], [9.518, 6.856, 15.94], [6.161, 7.01, 14.584], [3.028, 7.696, 16.911], [8.714, 8.191, 17.019], [1.844, 5.841, 20.478], [5.993, 0.878, 15.088], [1.592, 3.898, 18.741], [9.503, 9.434, 14.932], [9.651, 0.682, 16.035], [0.36, 5.379, 15.496], [7.285, 7.435, 18.362], [9.403, 2.439, 20.929], [4.257, 0.527, 15.766], [1.591, 0.596, 18.661], [2.626, 7.084, 15.072], [0.353, 5.748, 19.197], [2.62, 0.697, 16.862], [10.324, 0.144, 12.825], [2.784, 4.31, 17.262], [9.582, 4.15, 19.026]]}, "structure_after_r2SCAN": {"cell_angstrom": [10.5, 10.5, 30.0], "elements": "O Si O O O O Si O O O Si O O O Si O O Si O Si O Si O O O Si O Si Si O Si Si O O O O Si O O O O O Si O O O O O Si Si Si Si O O O O O O O O Si O O Si Si Si O O Si O Si O Hf O O O Hf Hf Hf O O O Hf Hf O O O Hf Hf O O Hf O O O O Hf O O Hf Hf Hf O O O O O O Hf O Hf O O O O O Hf O Hf Hf O Hf O Hf O O O O O O Hf O Hf O O O O O Hf Hf O O O O O O O O O O O O Nb Nb O Nb O O Sc Nb O O O O O Sc Nb O Nb O", "tags": "10101111011001011011101010001011110111000010000100101010010000010110110022222221112212211212111112211222112221112121212121212121221122121211121111111111111111111111111111", "positions_angstrom": [[5.555, 4.983, 12.87], [9.276, 6.598, 9.113], [1.659, 10.411, 10.907], [2.996, 5.014, 5.396], [3.178, 4.418, 11.806], [1.498, 8.648, 13.512], [6.746, 5.448, 13.901], [0.981, 5.278, 13.448], [1.563, 6.036, 7.127], [8.626, 6.339, 10.564], [0.301, 0.646, 11.397], [9.256, 2.443, 7.68], [2.486, 1.594, 9.12], [9.464, 0.519, 10.453], [8.118, 1.306, 7.569], [9.486, 1.783, 17.126], [2.431, 6.806, 12.036], [5.619, 5.34, 8.667], [4.216, 0.779, 11.22], [3.014, 0.435, 10.166], [8.114, 5.749, 13.042], [3.418, 9.474, 7.65], [0.627, 4.825, 11.082], [8.483, 7.932, 8.594], [5.303, 3.082, 11.078], [4.455, 5.193, 6.098], [5.246, 6.572, 5.736], [1.819, 4.564, 6.463], [5.488, 1.645, 11.747], [4.248, 5.209, 7.756], [1.83, 5.303, 12.06], [0.08, 3.412, 10.506], [4.536, 0.133, 18.375], [8.95, 3.034, 10.477], [0.328, 7.123, 9.059], [6.924, 7.861, 12.087], [10.399, 8.937, 13.361], [4.201, 5.518, 16.879], [0.644, 3.569, 8.967], [4.739, 2.2, 7.813], [10.146, 8.079, 6.685], [4.772, 8.794, 7.074], [8.324, 6.996, 12.014], [6.522, 4.073, 8.148], [7.016, 1.912, 6.535], [3.622, 9.763, 9.252], [6.17, 6.789, 8.194], [7.04, 1.219, 11.465], [5.922, 2.996, 7.056], [5.887, 7.631, 6.821], [8.187, 1.551, 10.362], [8.675, 8.676, 7.169], [4.524, 3.733, 18.609], [8.685, 10.321, 7.218], [0.689, 2.23, 11.446], [0.257, 4.085, 6.36], [2.465, 3.141, 6.984], [9.642, 7.894, 12.372], [2.119, 8.528, 7.503], [7.323, 1.287, 8.984], [10.026, 3.853, 7.813], [3.101, 0.407, 6.917], [5.366, 3.873, 5.796], [5.926, 8.168, 13.367], [0.922, 7.451, 7.566], [4.788, 4.534, 11.525], [4.318, 8.293, 13.037], [9.201, 5.213, 8.214], [2.816, 7.7, 13.346], [5.221, 5.43, 10.232], [3.167, 1.871, 7.665], [7.318, 8.254, 6.331], [10.018, 1.997, 22.655], [8.664, 9.001, 24.116], [3.413, 5.497, 24.125], [8.663, 5.497, 24.117], [10.031, 5.496, 22.648], [7.362, 3.744, 23.754], [10.031, 8.998, 22.647], [9.757, 5.544, 20.504], [2.444, 9.051, 16.239], [7.322, 8.911, 19.938], [2.116, 7.247, 23.755], [7.368, 7.248, 23.747], [2.317, 7.563, 18.288], [8.605, 0.261, 22.165], [6.214, 1.999, 24.183], [0.342, 2.022, 18.826], [8.501, 7.217, 19.984], [3.355, 3.74, 22.174], [7.506, 9.206, 16.464], [2.109, 0.249, 23.762], [9.746, 3.787, 15.41], [4.508, 9.071, 20.576], [7.12, 3.776, 18.104], [9.977, 7.26, 18.407], [6.209, 8.984, 18.103], [0.961, 1.997, 24.185], [5.884, 3.745, 22.37], [5.731, 1.895, 18.584], [3.11, 3.686, 20.119], [4.779, 5.498, 22.653], [0.635, 3.745, 22.372], [6.223, 5.502, 24.175], [9.958, 0.202, 19.142], [7.06, 0.337, 18.426], [3.368, 7.249, 22.171], [5.883, 0.251, 22.371], [4.767, 1.999, 22.662], [1.948, 1.96, 20.24], [3.243, 0.227, 20.029], [4.588, 5.454, 20.475], [6.224, 8.996, 24.177], [1.411, 5.551, 16.858], [5.894, 7.249, 22.359], [4.957, 8.333, 16.49], [7.362, 0.25, 23.754], [6.172, 1.93, 16.489], [4.778, 8.999, 22.655], [0.601, 9.018, 18.909], [3.405, 2.0, 24.143], [3.383, 7.362, 20.081], [8.606, 3.738, 22.166], [8.393, 3.818, 20.008], [0.972, 5.501, 24.179], [2.04, 9.058, 20.3], [3.412, 9.0, 24.127], [4.516, 1.928, 20.423], [0.635, 0.252, 22.372], [3.354, 0.261, 22.176], [5.726, 5.42, 18.723], [4.952, 7.3, 18.743], [2.11, 3.744, 23.761], [8.655, 1.999, 24.134], [7.222, 5.541, 20.07], [0.646, 7.248, 22.362], [3.466, 2.212, 16.862], [8.618, 7.25, 22.161], [8.231, 0.311, 20.091], [7.973, 3.026, 16.288], [9.864, 8.713, 20.532], [0.971, 8.995, 24.178], [6.391, 9.613, 13.943], [7.169, 2.123, 20.11], [1.263, 0.912, 15.491], [10.179, 9.34, 17.038], [8.021, 1.38, 14.937], [5.453, 1.76, 13.379], [2.142, 3.85, 15.212], [7.042, 4.417, 15.092], [9.675, 6.532, 15.615], [6.229, 6.934, 14.405], [3.421, 7.424, 16.603], [8.949, 7.987, 16.618], [2.119, 5.53, 20.107], [6.104, 0.767, 14.825], [1.832, 3.609, 18.376], [9.543, 9.041, 14.725], [9.767, 0.452, 15.653], [0.456, 5.09, 15.226], [7.516, 7.198, 17.955], [9.687, 2.166, 20.514], [4.398, 0.266, 15.432], [1.834, 0.322, 18.257], [2.95, 6.904, 14.776], [0.609, 5.458, 18.828], [2.725, 0.406, 16.43], [10.364, -0.008, 12.815], [2.961, 4.009, 16.819], [9.829, 3.864, 18.594]]}, "run_times": ["melt and quench of 2 cells with the learned potential PET-MAD, 64 runs (170 atoms): 2,147 to 6,907 s each on 4 vCPUs (AMD EPYC, Intel Xeon).", "r²SCAN relaxation, 126 runs (170 atoms): 148 to 974 s each on 16 vCPUs (AMD EPYC, Intel Xeon).", "HSE06 single point, 4 runs (170 atoms): 543 to 800 s each on 16 vCPUs (AMD EPYC, Intel Xeon)."]}